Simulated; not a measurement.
{"formula": "C10H8Br4N2Pt", "space_group": "Pc", "property": "Bader charges", "method": {"name": "r²SCAN+rVV10, with Bader's analysis of the density", "program": "our DFT code", "known_error": "In our tests on over 100 crystals, our DFT code's and VASP's mean charges of an element differed by 0.01 e in the median, and by about 0.3 e at most, in perchlorates, where our DFT code's match a calculation with all the electrons."}, "notes": ["Sites are numbered by element in the order of the structure's list, and are given only where an element's atoms differ by 0.05 e or more.", "A Bader charge is not an oxidation state: in a salt it's usually smaller, and in an alloy it also counts how the atoms share the space.", "Our own script averages the atoms' charges, and gives any maximum of the density on a bond between two like atoms of a non-metal or metalloid to those atoms.", "The values leave out spin–orbit coupling.", "The remaining notes are on the crystal's structure and ground state.", "In a crystal of molecules, the gap in r²SCAN+rVV10 was typically 35 to 45% narrower than by G₀W₀ in our tests."], "values": {"mean_charges_e": {"N": -1.25, "H": 0.13, "Pt": 0.91, "C": 0.2, "Br": -0.36}, "charges_of_unlike_sites_e": {"H1": 0.1, "H2": 0.11, "H3": 0.12, "H4": 0.13, "H5": 0.13, "H6": 0.12, "H7": 0.15, "H8": 0.15, "C1": 0.01, "C2": 0.0, "C3": 0.48, "C4": 0.49, "C5": 0.0, "C6": 0.0, "C7": 0.02, "C8": 0.01, "C9": 0.51, "C10": 0.49}, "mean_basin_volumes_Å3": {"N": 11.5, "H": 5.7, "Pt": 15.1, "C": 10.7, "Br": 36.4}}, "structure": {"cell": {"a": 8.271, "b": 6.841, "c": 13.307, "beta": 114.57}, "sites": [["N", "2a", 0, 0.0296, 0], ["N", "2a", 0.0031, 0.3629, 0.1012], ["H", "2a", 0.1138, 0.3743, 0.4048], ["H", "2a", 0.1228, 0.2272, 0.7498], ["H", "2a", 0.4196, 0.2393, 0.5205], ["H", "2a", 0.4243, 0.3512, 0.7782], ["H", "2a", 0.4454, 0.0683, 0.1212], ["H", "2a", 0.4473, 0.3346, 0.1936], ["H", "2a", 0.8505, 0.1905, 0.3976], ["H", "2a", 0.8565, 0.4183, 0.6306], ["Pt", "2a", 0.7925, 0.1954, -0.0004], ["C", "2a", 0.1329, 0.2388, 0.4504], ["C", "2a", 0.1394, 0.3633, 0.7137], ["C", "2a", 0.1628, 0.1053, 0.0626], ["C", "2a", 0.1645, 0.2897, 0.1176], ["C", "2a", 0.3004, 0.1648, 0.5144], ["C", "2a", 0.3056, 0.4331, 0.7298], ["C", "2a", 0.3155, 0.0088, 0.0712], ["C", "2a", 0.3185, 0.391, 0.182], ["C", "2a", 0.9841, 0.1381, 0.4453], ["C", "2a", 0.9895, 0.4684, 0.6479], ["Br", "2a", 0.5548, 0.0202, 0.3755], ["Br", "2a", 0.5612, 0.4082, 0.0115], ["Br", "2a", 0.7921, 0.3794, 0.8374], ["Br", "2a", 0.8045, 0.0117, 0.1629]], "relaxed_in": "r²SCAN+rVV10", "starting_structure": "a measured one from the Crystallography Open Database"}, "ground_state": {"method": "r²SCAN+rVV10", "program": "our DFT code", "energy_above_hull_meV_per_atom": 223, "magnetic_order": "none"}, "run_times": {"this_property": ["Our DFT code, r²SCAN+rVV10 single point with Bader charges (50 atoms, 60 k-points): 36 s on 16 vCPUs (AMD EPYC)."]}}